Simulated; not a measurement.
{"formula": "KCeVS4", "space_group": "P2_1/m", "property": "relaxed structure and formation energy", "method": {"name": "r²SCAN+rVV10", "program": "dft", "known_error": "On compounds with a large volume per atom in our tests, it missed measured formation enthalpies by 0.06 eV per atom and volumes by 1.7% on average. Its competing phases and elements may have used any of our builds. Put on one zero, their energies agreed within 0.13 meV per atom in nine of ten, but about one magnetic run in fifty ended in another state."}, "notes": ["A learned potential took the relaxation's first steps, and DFT finished it. No distortion of lower symmetry was looked for, except any that an order of spins or orbitals brings, so the crystal may be unstable against one.", "The hull is built from a list of measured and predicted phases of these elements, in the same method. Most of those were relaxed by a learned potential and then loosely by DFT, which in a few left the potential's cell as it was.", "In our tests the cohesive energies of 22 transition metals missed by 0.4 eV per atom on average, and a compound carries its elements' errors in proportion.", "The states at the Fermi level are averaged over about 0.1 eV.", "A label such as S1 counts that element's sites, in the structure's order.", "The formation energy is relative to bcc K, fcc Ce, bcc V and orthorhombic S₈.", "Our list of phases has no other structure of this formula, so none was compared.", "r²SCAN leaves the 4f electron of trivalent Ce at the Fermi level, which can make an insulator a metal. A partly filled 4f shell has several states in r²SCAN, and a calculation can end in one that is up to 0.1 eV per atom above the lowest.", "Without a U, r²SCAN+rVV10 can turn an insulating sulfide or selenide with moments into a metal, as r²SCAN did GaV₄S₈ in our tests, though most such metals had no gap in HSE06 either.", "r²SCAN+rVV10 can give a metal moments that are too large, or that the real one lacks, and can choose the wrong order.", "The moment on Ce is the spin alone, without the orbital moment, which opposes the spin and is usually larger."], "caution": "Some of these results are doubtful; see the notes after them.", "structure": {"cell": {"a": 6.697, "b": 6.431, "c": 8.618, "beta": 107.99}, "sites": [["K", "2e", 0.2216, 0.25, 0.4334], ["Ce", "2e", 0.2629, 0.25, 0.946], ["V", "2e", 0.7129, 0.25, 0.81], ["S", "2e", 0.9078, 0.25, 0.0689], ["S", "2e", 0.9167, 0.25, 0.6546], ["S", "4f", 0.4897, 0.5084, 0.7754]], "relaxed_in": "r²SCAN+rVV10", "before_relaxation": {"source": "a calculated one from the Alexandria database", "space_group": "P2_1/m", "cell": {"a": 6.662, "b": 6.47, "c": 8.821, "beta": 107.46}, "sites": [["K", "2e", 0.2252, 0.25, 0.4352], ["Ce", "2e", 0.2632, 0.25, 0.9475], ["V", "2e", 0.7227, 0.25, 0.8215], ["S", "2e", 0.9152, 0.25, 0.0736], ["S", "2e", 0.9228, 0.25, 0.6632], ["S", "4f", 0.4955, 0.5077, 0.7869]]}}, "values": {"formation_energy_eV_per_atom": -1.638, "energy_above_hull_meV_per_atom": 78, "cohesive_energy_eV_per_atom": 4.85, "band_gap_eV": 0.0, "states_at_fermi_level_per_eV_per_atom": 0.32, "unenhanced_sommerfeld_coefficient_mJ_per_K2_per_mol_of_atoms": 0.74, "density_g_per_cm3": 3.37, "volume_Å3_per_atom": 25.21, "magnetic_order": "ferromagnetic", "kind_of_order_is_decided_in_this_method": false, "net_moment_μB_per_formula_unit": 2.0, "dimensions_of_bonding": 3, "is_polar": false, "nearest_neighbours_Å": {"V–S": 2.19, "Ce–S": 2.84, "K–S": 3.19}, "neighbours": {"K": "8 S at 3.19 to 3.40 Å", "Ce": "8 S (6 at 2.84 to 2.93 and 2 at 3.40 Å) and 2 V at 3.50 and 3.56 Å", "V": "4 S (3 at 2.19 and 1 at 2.21 Å) and 2 Ce at 3.50 and 3.56 Å [VS₄ tetrahedron, angles 99 to 116°]", "S1": "1 V at 2.21 Å, 3 Ce (1 at 2.89 and 2 at 3.40 Å) and 1 K at 3.20 Å", "S2": "1 V at 2.19 Å, 1 Ce at 2.84 Å and 3 K (1 at 3.19 and 2 at 3.37 Å)", "S3": "1 V at 2.19 Å, 2 Ce at 2.91 and 2.93 Å and 2 K at 3.38 and 3.40 Å"}, "shortest_distances_of_other_pairs_Å": {"K–V": 3.84}, "lowest_mixture_of_other_formulas": [{"formula": "Ce3S5", "space_group": "Pnma", "share_of_atoms": 0.361, "formation_energy_eV_per_atom": -2.321, "structure_is_by_analogy": true}, {"formula": "K3VS4", "space_group": "Pnma", "share_of_atoms": 0.316, "formation_energy_eV_per_atom": -1.392, "structure_is_from": "the Materials Project"}, {"formula": "KV5S8", "space_group": "Cm", "share_of_atoms": 0.289, "formation_energy_eV_per_atom": -1.312, "structure_is_from": "our own calculations"}, {"formula": "KCe2S6", "space_group": "Immm", "share_of_atoms": 0.034, "formation_energy_eV_per_atom": -1.72, "structure_is_by_analogy": true}], "energy_above_that_mixture_meV_per_atom": 78}, "notes_on_the_results": {"notes": ["Through its 8 S, Ce shares edges with 4 Ce and 4 V, and corners with 2 Ce. Through its 4 S, V shares edges with 4 Ce. That count leaves out K.", "The magnetic order is undecided, since the lowest states are too close to rank with confidence."]}, "run_times": {"relaxation_and_ground_state": ["The learned potential PET-OMat, first guess at the structure, which DFT may not use (14 atoms): 8 s on 4 vCPUs (Intel Xeon).", "r²SCAN+rVV10 single point (14 atoms, 24 k-points, spin-polarised): 38 s on 4 vCPUs (Intel Xeon).", "r²SCAN+rVV10 single point, 22 runs: from 5 s (14 atoms, 96 k-points, light settings) to 2.8 min (28 atoms, 56 k-points, spin-polarised, light settings) on 16 vCPUs (Intel Xeon), summing to 18 min.", "r²SCAN+rVV10 relaxation (14 atoms, 120 k-points, spin-polarised, 5 steps): 30 s on 16 vCPUs (Intel Xeon).", "r²SCAN+rVV10 single point, 10 runs (spin-polarised, light settings): from 51 s (28 atoms, 56 k-points) to 5.8 min (14 atoms, 96 k-points) on 16 vCPUs, summing to 22 min.", "r²SCAN+rVV10 single point, with its SCF unconverged (14 atoms, 96 k-points, spin-polarised, light settings): 4.0 min on 16 vCPUs (Intel Xeon).", "r²SCAN+rVV10 single point with band energies, 3 runs (14 atoms, 240 k-points, spin-polarised): from 21 s (bands at 10 k-points) to 99 s (bands at 37 k-points) on 16 vCPUs (Intel Xeon), summing to 2.8 min.", "Together these used 12 vCPU-hours."]}}